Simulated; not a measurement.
{"formula": "C17H12Mn2O5", "space_group": "Pmn2_1", "property": "band gap", "method": {"name": "HSE06, without phonons or spin–orbit coupling, but for the values that name the coupling", "program": "dft", "known_error": ""}, "notes": ["Coordinates of k are in the reciprocal axes of the conventional cell."], "values": {"band_gap_eV": 3.21, "gap_type": "direct", "valence_top_at": "Γ", "conduction_bottom_at": "Γ", "least_direct_gap_eV": 3.21, "band_gap_with_spin_orbit_eV": 3.2}, "structure": {"cell": {"a": 12.666, "b": 6.871, "c": 8.159}, "sites": [["Mn", "2a", 0, 0.0064, -0.0041], ["Mn", "2a", 0, 0.8323, 0.3243], ["H", "4b", 0.097, 0.5215, 0.5165], ["H", "4b", 0.1, 0.8227, 0.7232], ["H", "4b", 0.1932, 0.7684, 0.9834], ["H", "4b", 0.2307, 0.4793, 0.6861], ["H", "4b", 0.2594, 0.5887, 0.3938], ["H", "4b", 0.2595, 0.7685, 0.2395], ["C", "2a", 0, 0.1855, 0.8409], ["C", "4b", 0.056, 0.7844, 0.8321], ["C", "4b", 0.0554, 0.5571, 0.4047], ["C", "4b", 0.0573, 0.6605, 0.1204], ["C", "4b", 0.0932, 0.9786, 0.4253], ["C", "4b", 0.1069, 0.1269, 0.0957], ["C", "4b", 0.1084, 0.7503, 0.9802], ["C", "4b", 0.114, 0.6065, 0.2622], ["C", "4b", 0.2319, 0.6226, 0.2706], ["O", "2a", 0, 0.3135, 0.7488], ["O", "4b", 0.1514, 0.0762, 0.4989], ["O", "4b", 0.181, 0.2024, 0.1482]], "relaxed_in": "r²SCAN+rVV10", "starting_structure": "a measured one from the Crystallography Open Database"}, "ground_state": {"method": "r²SCAN+rVV10", "program": "dft", "energy_above_hull_meV_per_atom": 300, "band_gap_eV": 2.41, "magnetic_order": "none"}, "notes_on_the_results": {"notes": ["The valence bands are as high at a point near k = (0, 0.24, 0), to within 0.01 eV.", "The gap with spin–orbit coupling is HSE06's, less the 0.01 eV that the coupling takes from the gap in r²SCAN on this structure.", "The remaining notes are on the crystal's structure and ground state.", "Its volume ends 7% smaller than in the measured structure from which it began. The calculation leaves out thermal and zero-point expansion."]}, "run_times": {"this_property": ["HSE06 single point with band energies (72 atoms, 18 k-points, bands at 7 k-points): 2.1 min on 32 vCPUs (Intel Xeon).", "r²SCAN single point, 2 runs (72 atoms): 10 s (18 k-points) and 17 s (72 k-points) on 16 vCPUs.", "r²SCAN single point with band energies, 3 runs (72 atoms, 18 k-points): from 14 s (bands at 8 k-points) to 71 s (bands at 61 k-points) on 16 vCPUs (Intel Xeon), summing to 1.8 min.", "r²SCAN+SOC single point with band energies (72 atoms, 18 k-points, with a search for the band edges over many further k-points): 5.2 min on 16 vCPUs (Intel Xeon).", "Together these used 3.1 vCPU-hours.", "Of these, the runs added for a study of the band edges with spin–orbit coupling (methods run: r²SCAN, r²SCAN+SOC) used 2.0 vCPU-hours.", "A calculation may also rest on runs that weren't added for it."]}}